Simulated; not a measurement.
{"material": "amorphous SiO₂/largely crystalline HfO₂ with an oxide layer of 75% Nb and 25% Sc", "family": "dipole layers between amorphous silica and largely crystalline hafnia", "design": {"dopant": "Sc", "codopant": "Nb", "share": 75}, "added_cations_1e14_per_cm2": {"Nb": 5.44, "Sc": 1.81}, "method": "Learned potentials made this structure. NEP89 quenched the two films, and PET-MAD relaxed them, and then, with every mass set to 25 u, melted the middle of the stack at 5000 K, held it at 3200 K for 4.5 ps, cooled it to 1400 K in 9 ps and then to 100 K, and relaxed it. r²SCAN at 500 eV (PAW, Γ point, dipole correction) then relaxed it for up to 12 steps, towards 0.12 eV/Å. Atoms tagged 0 stayed where the potentials put them, and those tagged 2 moved as one body. The undoped stacks' and crystalline oxides' values were calculated beforehand in the DFT code, with the same PAW files. A threshold shift is the vacuum step of a blank, which is the same stack with a layer of HfO₂, less this stack's.", "check_against_measurements": "This method missed its check: for six elements, differences between mean shifts were 0.32 V off, where 0.25 was allowed and predicting no change gives 0.44. That supports a large change's direction, and not its size. The other quantities are unchecked. No measured shift was compared for Nb. Measured with Sc alone, in other stacks: −0.05 V for a whole film of its oxide, with fixed charge taken out (Adachi et al., ECS Transactions 11(4), 157, 2007).", "limits": "There is no silicon channel, gate metal or fixed charge, and the layer was put at the interface by hand. The potentials have no explicit long-range electrostatics. PET-MAD's energies favour large dipoles more than r²SCAN's do, so it probably exaggerates differences between layers. The slab's free faces can set its gap. The melt's height is fixed by an assumed volume for each oxide, which the added thickness mostly repeats.", "note": "This is one small glass. Its step scatters from glass to glass by 0.6 to 1.2 V, depending on the layer, so only the mean of many is a prediction. A state's shares are as the DFT code divides it among the atoms, and another division would give other shares.", "zero_of_the_shifts": "The blank only adds HfO₂ to HfO₂, which should shift nothing, yet its vacuum step lies 0.26 ± 0.05 V from that of the stack with no layer, for an unknown cause. So the zero of these shifts is unsure by about that much, and those from the blank were mostly more negative than the measured ones. This layer's mean shift is negative from the blank and positive from the stack with no layer, so the calculation doesn't show which way it moves a threshold.", "threshold_shift_of_all_cells_V": {"mean": -0.205, "standard_error": 0.066, "cells": 126, "mean_from_the_stack_with_no_layer": 0.056}, "r2SCAN": {"vacuum_step_hafnia_less_silica_eV": -0.816, "slab_gap_eV": 2.956, "highest_filled_state_shares": {"Si": 0.0, "O": 0.95, "Hf": 0.05, "Nb": 0.0, "Sc": 0.0}, "lowest_empty_state_shares": {"Si": 0.0, "O": 0.32, "Hf": 0.02, "Nb": 0.65, "Sc": 0.01}, "threshold_shift_V": -0.577, "largest_force_left_eV_per_angstrom": 0.1, "dopants": {"Nb": {"effective_coordination_number": 4.48, "oxygen_bond_angstrom": 1.914, "share_of_its_oxygens_on_Si": 0.04, "share_of_its_oxygens_on_Hf": 0.58}, "Sc": {"effective_coordination_number": 4.99, "oxygen_bond_angstrom": 2.081, "share_of_its_oxygens_on_Si": 0.18, "share_of_its_oxygens_on_Hf": 0.36}}, "Si_O_Si_bridges": 47, "oxygens_on_one_Si": 2, "O_O_bonds": 0}, "structure_from_the_learned_potentials": {"cell_angstrom": [10.5, 10.5, 29.0], "elements": "Si O O O O O O O O O Si Si O Si O O O O O Si O O Si Si Si O O Si O O O O O Si Si Si Si O O O Si O Si O O Si O Si O O O O O O O Si Si O O Si O Si Si O O Si O O O O O Si Hf Hf O Hf Hf O O O Hf O Hf O O O O O O O O O O O Hf Hf O O O O O O O O O O O Hf O O O Hf O Hf Hf O Hf O O Hf O Hf Hf O O Hf O O Hf O O Hf Hf O Hf O O O Hf O Hf O O Hf O Nb Sc O O Nb Sc Nb O O O O Nb O O O Nb O O O O Nb O O O O", "tags": "01001000000011111010000110011010001111010101011010101011001001100001111011121212221222222221112211222112122112121211121212221112211121211112122111111111111111111111111111", "positions_angstrom": [[1.001, 0.464, 6.0], [0.593, 9.364, 10.053], [0.733, 9.462, 5.373], [10.414, 1.648, 5.658], [2.658, 9.043, 11.657], [9.079, 9.995, 8.337], [3.467, 5.588, 7.212], [7.79, 6.24, 5.012], [2.524, 7.428, 5.387], [0.857, 7.606, 7.324], [3.625, 1.691, 6.463], [9.263, 5.832, 5.594], [9.331, 2.087, 11.951], [4.121, 9.585, 11.365], [6.446, 1.854, 12.119], [0.494, 10.338, 12.601], [7.557, 4.088, 11.954], [1.061, 4.887, 7.561], [0.562, 7.718, 12.297], [0.24, 6.236, 7.954], [2.949, 3.075, 6.95], [9.174, 3.035, 7.691], [0.988, 7.881, 5.722], [8.024, 5.338, 11.054], [2.624, 3.665, 10.97], [4.939, 6.402, 5.063], [7.831, 2.153, 5.634], [0.059, 2.346, 10.839], [0.289, 6.373, 9.548], [4.55, 7.909, 7.144], [4.963, 1.82, 9.905], [6.599, 3.22, 7.691], [0.977, 0.293, 7.605], [2.572, 4.368, 7.824], [7.782, 2.544, 11.527], [0.061, 10.4, 8.906], [0.345, 5.282, 10.728], [7.389, 9.009, 10.192], [10.41, 6.859, 5.002], [5.287, 8.509, 11.779], [3.802, 6.824, 6.179], [7.803, 2.35, 9.914], [9.294, 2.764, 6.068], [7.961, 4.855, 9.48], [5.089, 1.95, 5.796], [6.35, 7.864, 10.732], [2.854, 3.931, 9.371], [7.906, 3.385, 8.668], [10.366, 3.82, 10.176], [3.947, 0.714, 7.697], [4.254, 0.533, 12.107], [9.305, 6.053, 7.218], [10.416, 1.289, 9.687], [6.349, 5.993, 7.174], [1.818, 5.052, 11.38], [4.915, 1.895, 11.528], [7.565, 9.588, 8.667], [6.233, 4.165, 5.237], [0.858, 4.711, 13.867], [6.339, 5.727, 5.567], [6.504, 0.295, 8.442], [4.967, 0.537, 8.914], [1.032, 9.095, 11.637], [2.498, 0.951, 5.552], [7.126, 8.416, 7.648], [6.422, 2.822, 6.104], [9.533, 4.225, 5.342], [9.555, 5.656, 11.67], [5.604, 7.2, 9.451], [4.0, 3.254, 11.76], [4.38, 9.796, 9.77], [5.906, 7.376, 7.879], [1.877, 2.75, 19.924], [5.98, 1.679, 16.722], [4.477, 1.696, 15.286], [8.769, 7.081, 23.569], [4.977, 0.108, 19.342], [1.766, 8.335, 21.985], [3.461, 9.545, 20.365], [1.769, 0.36, 22.18], [3.518, 9.747, 22.469], [5.268, 8.335, 21.987], [0.068, 5.076, 18.462], [0.021, 5.931, 23.993], [3.518, 3.124, 23.94], [8.768, 5.608, 22.183], [0.018, 8.371, 23.942], [5.267, 3.084, 21.984], [7.014, 3.123, 23.939], [7.018, 8.373, 23.945], [3.52, 0.684, 23.993], [6.559, 3.436, 15.774], [6.934, 4.246, 20.254], [0.223, 4.087, 16.521], [3.518, 4.496, 22.469], [0.018, 9.746, 22.471], [6.714, 5.851, 16.881], [9.865, 2.481, 14.678], [0.019, 3.122, 23.938], [7.017, 0.684, 23.998], [1.769, 3.086, 21.984], [6.857, 9.665, 20.301], [4.732, 3.845, 17.81], [3.519, 5.933, 23.996], [8.574, 10.49, 14.301], [8.767, 8.335, 21.987], [5.27, 0.36, 22.179], [8.683, 3.459, 16.1], [0.592, 1.382, 19.522], [5.267, 5.61, 22.18], [7.207, 7.129, 20.114], [7.018, 9.746, 22.473], [5.101, 8.807, 18.488], [1.77, 7.08, 23.567], [5.241, 3.25, 19.773], [3.534, 4.28, 20.356], [8.624, 8.558, 19.761], [8.767, 0.359, 22.184], [1.771, 1.62, 14.521], [5.269, 1.831, 23.567], [9.255, 6.693, 18.849], [8.768, 1.831, 23.569], [5.268, 7.081, 23.569], [7.017, 5.934, 23.993], [3.74, 1.743, 19.921], [5.059, 4.85, 15.971], [1.808, 1.482, 17.09], [0.019, 0.683, 23.994], [1.769, 1.832, 23.567], [1.76, 9.173, 17.97], [2.93, 9.303, 15.581], [1.892, 8.323, 19.855], [7.017, 4.497, 22.469], [0.039, 9.135, 20.247], [0.019, 4.496, 22.468], [8.72, 4.218, 17.994], [6.188, 1.702, 18.806], [8.027, 8.141, 16.17], [7.392, 5.594, 18.795], [1.771, 5.61, 22.177], [3.337, 5.491, 18.653], [3.514, 8.374, 23.939], [8.767, 3.085, 21.985], [5.265, 7.674, 20.023], [5.313, 5.906, 19.058], [10.308, 0.693, 14.194], [0.389, 0.222, 18.021], [1.535, 6.692, 18.342], [3.147, 4.145, 15.402], [7.496, 6.638, 15.049], [10.312, 6.545, 13.668], [1.417, 3.538, 15.104], [1.599, 2.428, 11.362], [1.935, 4.061, 18.366], [5.795, 6.049, 14.498], [8.956, 9.775, 18.091], [2.237, 7.81, 16.547], [0.96, 7.227, 15.442], [8.146, 1.578, 16.673], [4.281, 0.574, 17.49], [3.062, 0.724, 15.972], [10.462, 10.382, 15.898], [3.629, 6.469, 16.745], [8.735, 5.228, 15.016], [7.151, 6.629, 11.388], [8.254, 9.998, 16.218], [0.266, 4.337, 20.259], [3.312, 6.928, 20.125], [6.451, 10.3, 16.176], [8.507, 7.399, 13.712]]}, "structure_after_r2SCAN": {"cell_angstrom": [10.5, 10.5, 29.0], "elements": "Si O O O O O O O O O Si Si O Si O O O O O Si O O Si Si Si O O Si O O O O O Si Si Si Si O O O Si O Si O O Si O Si O O O O O O O Si Si O O Si O Si Si O O Si O O O O O Si Hf Hf O Hf Hf O O O Hf O Hf O O O O O O O O O O O Hf Hf O O O O O O O O O O O Hf O O O Hf O Hf Hf O Hf O O Hf O Hf Hf O O Hf O O Hf O O Hf Hf O Hf O O O Hf O Hf O O Hf O Nb Sc O O Nb Sc Nb O O O O Nb O O O Nb O O O O Nb O O O O", "tags": "01001000000011111010000110011010001111010101011010101011001001100001111011121212221222222221112211222112122112121211121212221112211121211112122111111111111111111111111111", "positions_angstrom": [[1.001, 0.464, 6.0], [0.614, 9.454, 10.041], [0.733, 9.462, 5.373], [10.414, 1.648, 5.658], [2.633, 9.118, 11.682], [9.079, 9.995, 8.337], [3.467, 5.588, 7.212], [7.79, 6.24, 5.012], [2.524, 7.428, 5.387], [0.857, 7.606, 7.324], [3.625, 1.691, 6.463], [9.263, 5.832, 5.594], [9.35, 2.086, 11.924], [4.107, 9.619, 11.378], [6.442, 1.888, 12.108], [0.443, 10.432, 12.578], [7.595, 4.098, 11.939], [1.061, 4.887, 7.561], [0.494, 7.803, 12.198], [0.24, 6.236, 7.954], [2.949, 3.075, 6.95], [9.174, 3.035, 7.691], [0.988, 7.881, 5.722], [7.993, 5.356, 11.016], [2.633, 3.71, 10.952], [4.939, 6.402, 5.063], [7.831, 2.153, 5.634], [0.07, 2.393, 10.797], [0.303, 6.4, 9.54], [4.55, 7.909, 7.144], [4.964, 1.839, 9.897], [6.599, 3.22, 7.691], [0.977, 0.293, 7.605], [2.572, 4.368, 7.824], [7.786, 2.554, 11.518], [0.049, 10.447, 8.897], [0.338, 5.355, 10.764], [7.38, 9.003, 10.19], [10.41, 6.859, 5.002], [5.263, 8.531, 11.782], [3.802, 6.824, 6.179], [7.812, 2.35, 9.911], [9.294, 2.764, 6.068], [7.932, 4.858, 9.453], [5.089, 1.95, 5.796], [6.318, 7.878, 10.734], [2.883, 3.954, 9.361], [7.906, 3.385, 8.668], [10.335, 3.888, 10.221], [3.947, 0.714, 7.697], [4.259, 0.57, 12.107], [9.305, 6.053, 7.218], [10.392, 1.367, 9.623], [6.349, 5.993, 7.174], [1.832, 5.093, 11.358], [4.909, 1.929, 11.52], [7.565, 9.588, 8.667], [6.233, 4.165, 5.237], [0.612, 4.948, 13.668], [6.339, 5.727, 5.567], [6.504, 0.295, 8.442], [4.967, 0.548, 8.918], [1.007, 9.196, 11.631], [2.498, 0.951, 5.552], [7.126, 8.416, 7.648], [6.422, 2.822, 6.104], [9.533, 4.225, 5.342], [9.492, 5.773, 11.61], [5.58, 7.226, 9.443], [4.005, 3.293, 11.742], [4.377, 9.819, 9.784], [5.906, 7.376, 7.879], [1.633, 3.078, 19.653], [5.714, 2.08, 16.509], [4.188, 2.075, 15.091], [8.502, 7.43, 23.295], [4.752, 0.43, 19.124], [1.498, 8.685, 21.71], [3.199, 9.875, 20.095], [1.501, 0.71, 21.905], [3.251, 10.097, 22.194], [5.0, 8.685, 21.712], [-0.203, 5.428, 18.209], [-0.246, 6.281, 23.718], [3.251, 3.474, 23.665], [8.501, 5.958, 21.908], [-0.249, 8.72, 23.667], [4.999, 3.434, 21.709], [6.747, 3.473, 23.664], [6.75, 8.723, 23.67], [3.252, 1.034, 23.719], [6.322, 3.789, 15.487], [6.667, 4.608, 19.993], [-0.044, 4.446, 16.301], [3.251, 4.845, 22.194], [-0.249, 10.095, 22.196], [6.453, 6.209, 16.599], [9.633, 2.777, 14.516], [-0.248, 3.472, 23.663], [6.75, 1.033, 23.723], [1.501, 3.435, 21.709], [6.588, 10.014, 20.038], [4.531, 4.137, 17.532], [3.252, 6.283, 23.721], [8.353, 10.83, 14.066], [8.5, 8.685, 21.712], [5.003, 0.709, 21.904], [8.43, 3.804, 15.852], [0.289, 1.763, 19.29], [5.0, 5.959, 21.905], [6.935, 7.471, 19.846], [6.75, 10.096, 22.198], [4.846, 9.126, 18.238], [1.502, 7.43, 23.292], [4.993, 3.583, 19.52], [3.276, 4.615, 20.079], [8.36, 8.894, 19.494], [8.5, 0.709, 21.909], [1.524, 1.934, 14.339], [5.002, 2.18, 23.292], [8.991, 7.057, 18.573], [8.501, 2.181, 23.294], [5.0, 7.43, 23.294], [6.749, 6.284, 23.718], [3.482, 2.073, 19.67], [4.821, 5.201, 15.694], [1.568, 1.807, 16.903], [-0.248, 1.033, 23.719], [1.502, 2.182, 23.292], [1.518, 9.512, 17.73], [2.671, 9.623, 15.343], [1.636, 8.654, 19.601], [6.749, 4.846, 22.194], [-0.217, 9.511, 19.942], [-0.248, 4.846, 22.193], [8.443, 4.571, 17.741], [5.949, 2.034, 18.594], [7.705, 8.528, 15.921], [7.117, 5.942, 18.527], [1.504, 5.96, 21.902], [3.064, 5.824, 18.39], [3.247, 8.724, 23.664], [8.5, 3.434, 21.71], [4.987, 7.984, 19.769], [5.043, 6.234, 18.765], [10.122, 0.98, 14.01], [0.087, 0.531, 17.856], [1.276, 7.032, 18.096], [2.884, 4.492, 15.203], [7.227, 7.016, 14.796], [10.063, 6.777, 13.581], [1.175, 3.829, 14.941], [1.612, 2.459, 11.302], [1.678, 4.39, 18.098], [5.549, 6.381, 14.215], [8.655, 10.123, 17.852], [1.99, 8.145, 16.317], [0.678, 7.535, 15.268], [7.869, 1.945, 16.471], [4.054, 0.898, 17.276], [2.83, 1.036, 15.804], [10.184, 10.72, 15.728], [3.378, 6.807, 16.498], [8.5, 5.611, 14.81], [7.062, 6.597, 11.368], [7.962, 10.383, 15.963], [0.007, 4.705, 19.994], [3.045, 7.247, 19.87], [6.167, 10.712, 15.889], [8.293, 7.756, 13.496]]}, "run_times": ["melt and quench of 2 cells with the learned potential PET-MAD, 64 runs (170 atoms): 2,147 to 6,907 s each on 4 vCPUs (AMD EPYC, Intel Xeon).", "r²SCAN relaxation, 126 runs (170 atoms): 148 to 974 s each on 16 vCPUs (AMD EPYC, Intel Xeon).", "HSE06 single point, 4 runs (170 atoms): 543 to 800 s each on 16 vCPUs (AMD EPYC, Intel Xeon)."]}